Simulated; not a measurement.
{"formula": "Mo2Pd6Pt", "space_group": "C2/m", "property": "Bader charges", "method": {"name": "r²SCAN, with Bader's analysis of the density", "program": "our DFT code", "known_error": "In our tests on over 100 crystals, our DFT code's and VASP's mean charges of an element differed by 0.01 e in the median, and by about 0.3 e at most, in perchlorates, where our DFT code's match a calculation with all the electrons."}, "notes": ["Sites are numbered by element in the order of the structure's list, and are given only where an element's atoms differ by 0.05 e or more.", "A Bader charge is not an oxidation state: in a salt it's usually smaller, and in an alloy it also counts how the atoms share the space.", "Our own script averages the atoms' charges, and gives any maximum of the density on a bond between two like atoms of a non-metal or metalloid to those atoms.", "Electrons between the atoms, as in an electride, count as an atom's unless the density has a maximum there.", "The values leave out spin–orbit coupling."], "structure": {"cell": {"a": 11.716, "b": 3.93, "c": 6.162, "beta": 108.53}, "sites": [["Mo", "4i", 0.447, 0, 0.6561], ["Pd", "4i", 0.1075, 0, 0.6649], ["Pd", "4i", 0.2197, 0, 0.337], ["Pd", "4i", 0.3372, 0, 0.0042], ["Pt", "2a", 0, 0, 0]], "relaxed_in": "r²SCAN", "starting_structure": "a calculated one from the Alexandria database"}, "values": {"mean_charges_e": {"Mo": 0.99, "Pd": -0.23, "Pt": -0.6}, "charges_of_unlike_sites_e": {"Pd1": -0.29, "Pd2": -0.25, "Pd3": -0.15}, "mean_basin_volumes_Å3": {"Mo": 13.2, "Pd": 15.1, "Pt": 17.3}}, "ground_state": {"method": "r²SCAN", "program": "our DFT code", "energy_above_hull_meV_per_atom": 50, "magnetic_order": "none"}, "run_times": {"this_property": ["Our DFT code, r²SCAN single point with Bader charges (9 atoms, 720 k-points): 33 s on 16 vCPUs (AMD EPYC)."]}}